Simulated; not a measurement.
{"formula": "SrZn2Sb2", "space_group": "Amm2", "property": "Bader charges", "method": {"name": "r²SCAN+rVV10, with Bader's analysis of the density", "program": "our DFT code", "known_error": "In our tests on over 100 crystals, our DFT code's and VASP's mean charges of an element differed by 0.01 e in the median, and by about 0.3 e at most, in perchlorates, where our DFT code's match a calculation with all the electrons."}, "notes": ["Sites are numbered by element in the order of the structure's list, and are given only where an element's atoms differ by 0.05 e or more.", "A Bader charge is not an oxidation state: in a salt it's usually smaller, and in an alloy it also counts how the atoms share the space.", "Our own script averages the atoms' charges, and gives any maximum of the density on a bond between two like atoms of a non-metal or metalloid to those atoms.", "Electrons between the atoms, as in an electride, count as an atom's unless the density has a maximum there.", "The values leave out spin–orbit coupling."], "caution": "The crystal's structure or ground state is in some doubt; see the notes after the results.", "values": {"mean_charges_e": {"Sr": 1.42, "Zn": 0.34, "Sb": -1.05}, "charges_of_unlike_sites_e": {"Sb1": -0.89, "Sb2": -1.21}, "mean_basin_volumes_Å3": {"Sr": 21.4, "Zn": 17.1, "Sb": 40.3}}, "structure": {"cell": {"a": 4.409, "b": 4.372, "c": 14.129}, "sites": [["Sr", "2a", 0, 0, 0], ["Zn", "2a", 0, 0, 0.2905], ["Zn", "2b", 0.5, 0, 0.7862], ["Sb", "2a", 0, 0, 0.68], ["Sb", "2b", 0.5, 0, 0.4116]], "relaxed_in": "r²SCAN+rVV10", "starting_structure": "a calculated one from the Alexandria database"}, "ground_state": {"method": "r²SCAN+rVV10", "program": "our DFT code", "energy_above_hull_meV_per_atom": 65, "magnetic_order": "none"}, "notes_on_the_results": {"notes": ["The remaining notes are on the crystal's structure and ground state.", "The crystal lies 65 meV per atom above another structure of this formula, a measured one (COD 7221361) in space group P-3m1.", "The ground state's bands, in r²SCAN+rVV10, touch or overlap only slightly, and that functional can close a real gap."]}, "run_times": {"this_property": ["Our DFT code, r²SCAN+rVV10 single point with Bader charges (5 atoms, 672 k-points): 45 s on 4 vCPUs (Intel Xeon)."]}}